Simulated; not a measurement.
{"formula": "LiAg2ZnCl6", "space_group": "P1", "property": "plasma frequency and Fermi velocity", "method": {"name": "r²SCAN", "program": "The DFT code and BoltzTraP2 26.3.1", "known_error": "In our tests on 28 metals, its plasma frequencies missed the measured ones by 13% in the median and were mostly too high, most of all in the magnets Fe and FeSn, at 1.7 and 2.6 times the measured."}, "notes": ["BoltzTraP2 interpolated the bands from 1348 irreducible k-points. The sums over the Fermi surface are at 300 K, without spin–orbit coupling. The plasma frequency is Drude's, unscreened. All electrons are taken to have one mean free path λ, which isn't calculated. Correlations that make electrons heavier are left out."], "caution": "The crystal's structure or ground state is in some doubt; see the notes after the results.", "values": {"plasma_frequency_eV": 1.62, "rms_fermi_velocity_1e5_m_per_s": 2.73, "resistivity_times_mean_free_path_1e-16_ohm_m2": 52.4, "lowest_plasma_frequency_eV": 0.25, "highest_plasma_frequency_eV": 2.07, "resistivity_times_mean_free_path_along_best_axis_1e-16_ohm_m2": 33.3, "resistivity_times_mean_free_path_along_worst_axis_1e-16_ohm_m2": null}, "structure": {"cell": {"a": 6.395, "b": 6.536, "c": 6.72, "alpha": 108.8, "beta": 90.84, "gamma": 118.81}, "sites": [["Li", "1a", 0, 0, 0], ["Ag", "1a", 0.2447, 0.54, 0.8345], ["Ag", "1a", 0.7501, 0.536, 0.3249], ["Zn", "1a", 0.4447, 1.001, 0.4885], ["Cl", "1a", 0.1499, 0.0247, 0.6602], ["Cl", "1a", 0.3442, 0.0185, 0.1677], ["Cl", "1a", 0.4914, 0.7055, 0.5647], ["Cl", "1a", 0.6516, 0.682, 0.0614], ["Cl", "1a", 0.8257, 0.3705, 0.5934], ["Cl", "1a", 0.9967, 0.3794, 0.0952]], "relaxed_in": "r²SCAN", "starting_structure": "a calculated one from the Alexandria database"}, "ground_state": {"method": "r²SCAN", "program": "dft", "energy_above_hull_meV_per_atom": 45, "magnetic_order": "none"}, "notes_on_the_results": {"notes": ["The plasma frequency is 2.07 eV at 4° from c, 1.88 at 3° from a and 0.25 normal to the ac plane, with a root mean square of 1.62. On their own k-mesh, these sums have 0.31 states per eV and atom at the Fermi level.", "The resistivity times λ is 33.3 × 10⁻¹⁶ Ω m² at 2° from c, 37.6 at 2° from a and 1600 normal to the ac plane, with a harmonic mean of 52.4. A product of over 999 isn't given as a value, since it is only rough, and the k-mesh's noise can make it far too low.", "The remaining notes are on the crystal's structure and ground state.", "By the formula's charges, there are holes on its Ag or its anions, which r²SCAN may spread too far. So the real crystal may have moments or a gap, as most other salts with such holes do in our calculations."]}, "run_times": {"this_property": ["r²SCAN single point with band energies, 5 runs (10 atoms, 210 k-points): from 24 s (bands at 170 k-points) to 40 s (bands at 320 k-points) on 16 vCPUs, summing to 2.8 min.", "BoltzTraP2, band interpolation and Boltzmann transport, 3 runs (10 atoms, 2 bands): from 2 s (170 irreducible k-points) to 6 s (1,348 irreducible k-points) on 4 vCPUs (Intel Xeon), summing to 10 s.", "Together these used 46 vCPU-minutes."]}}